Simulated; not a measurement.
{"formula": "Sr3Al2Sn2", "space_group": "Immm", "property": "surface energy and work function", "of": {"face": "(1 0 1)", "terminations": ["Al, with Al at 0.56 Å beneath it as cut", "Sr, with Sn at 0.77 Å beneath it as cut"]}, "method": {"name": "r²SCAN on a slab", "program": "dft", "known_error": "In our r²SCAN tests, work functions were 0.2 eV too low on average and up to 0.7 (37 faces of 16 crystals), and five elements' mean surface energies within 21% of measurement; compounds' are untested."}, "notes": ["The surface stress is rough: in our test on one face of a metal, it went from 0.8 to 1.9 N/m with the mesh and the thickness.", "The cut breaks 11.8 Sr–Al (3.44 to 3.59 Å), 7.8 Sr–Sn (3.46 Å), 7.8 Sr–Sr (4.27 to 4.30 Å) and 3.9 Al–Sn (2.73 Å) bonds per nm², for the two new faces together.", "The slab's two sides differ, so its energy and stress are their means, and any pair of numbers is in the order of the terminations.", "The slab is bare and stoichiometric. A learned potential (PET-OMat) chose its cut and starting positions, from which r²SCAN relaxed it, with its middle held. A reconstruction may have been missed, and no other thickness was tried.", "The values leave out spin–orbit coupling."], "values": {"mean_surface_energy_J_per_m2": 0.87, "work_function_eV": [3.68, 2.64], "mean_tensile_surface_stress_averaged_over_directions_N_per_m": 0.7, "outer_atoms_move_out_from_slab_middle_A": [{"Al": -0.49}, {"Sr": -0.29}]}, "structure": {"cell": {"a": 4.492, "b": 4.989, "c": 19.94}, "sites": [["Sr", "2a", 0, 0, 0], ["Sr", "4j", 0.5, 0, 0.1824], ["Al", "4i", 0, 0, 0.4367], ["Sn", "4j", 0.5, 0, 0.3592]], "relaxed_in": "r²SCAN", "starting_structure": "a measured one from the Crystallography Open Database", "slab": {"atoms": 28, "thickness_A": 17.5, "surface_cell": {"a": 4.99, "b": 10.52, "gamma": 103.7}}}, "ground_state": {"method": "r²SCAN", "program": "dft", "energy_above_hull_meV_per_atom": 0, "magnetic_order": "none"}, "notes_on_the_results": {"notes": ["Another cut of this face gives 0.95 J/m²."]}, "run_times": {"this_property": ["The learned potential PET-OMat, first guess at the structure, which DFT may not use (7 atoms): 8 s on 4 vCPUs (AMD EPYC).", "The learned potential PET-OMat, screening and relaxations of candidate slabs, 3 runs (at most 112 atoms): from 37 s (1 face) to 2.7 min (13 faces) on 16 vCPUs (AMD EPYC), summing to 4.3 min.", "r²SCAN relaxation in a fixed cell, 5 runs (cell with vacuum): from 16 s (14 atoms, 72 k-points, 4 steps) to 3.4 min (56 atoms, 16 k-points, 10 steps) on 16 vCPUs (AMD EPYC), summing to 8.5 min.", "r²SCAN single point, 10 runs: from 14 s (14 atoms, 143 k-points, cell with vacuum) to 2.1 min (56 atoms, 36 k-points, cell with vacuum) on 16 vCPUs (AMD EPYC), summing to 9.5 min.", "Together these used 6.0 vCPU-hours.", "These runs were for 5 cuts of its faces together."]}}